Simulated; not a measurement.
{"formula": "Cu3Nb2O8", "space_group": "P-1", "property": "vacancy", "of": {"defect": "O vacancy", "site": ["O", "2i", 0.3621, 0.7379, 0.3689], "charge": 0}, "method": {"name": "r²SCAN supercell, relaxed in a fixed cell", "program": "dft", "known_error": "In 25 pure metals the vacancy's energy was 0.3 eV from the measured one on average and up to 1.1 eV off, and O's in twelve oxides 0.8 eV and up to 1.9; no alloy or metallic compound was checked, and of magnetic compounds only two oxides, whose O vacancies were 0.3 and 0.9 eV too high."}, "notes": ["Those differ slightly, which adds to the error of any difference between the runs, and can by itself fail a check.", "It is in an antiferromagnetic supercell of 104 atoms that repeats every 10.9 Å.", "In the compound the chemical potential of O is at most its element's, and wherever it is lower, the vacancy costs less by as much.", "Only the neutral defect was calculated, though in a crystal with a gap a charged one may cost less.", "An element's sites are numbered in the order in which the structure lists them.", "The remaining notes are on the crystal's structure and ground state.", "r²SCAN can choose the wrong magnetic order, or give one to a crystal that really has none."], "caution": "The crystal's structure or ground state is in some doubt; see the notes after the results.", "structure": {"cell": {"a": 5.185, "b": 5.467, "c": 6.037, "alpha": 73.08, "beta": 82.57, "gamma": 66.14}, "sites": [["Cu", "1a", 0, 0, 0], ["Cu", "2i", 0.4613, 0.0685, 0.24], ["Nb", "2i", 0.2202, 0.542, 0.6538], ["O", "2i", 0.1711, 0.3112, 0.4008], ["O", "2i", 0.2384, 0.2021, 0.8987], ["O", "2i", 0.2655, 0.7448, 0.833], ["O", "2i", 0.3621, 0.7379, 0.3689]], "relaxed_in": "r²SCAN", "starting_structure": "a calculated one from the Materials Project"}, "values": {"formation_energy_with_its_atom_put_in_its_element_eV": 2.75, "the_same_with_no_atom_moved_eV": 4.56, "element_as": "O₂ molecules", "change_of_net_moment_muB": 2.0}, "ground_state": {"method": "r²SCAN", "program": "dft", "energy_above_hull_meV_per_atom": 28, "magnetic_order": "antiferromagnetic"}, "notes_on_the_results": {"notes": ["Of the sites that DFT relaxed, the cheapest is O4.", "Relaxing moves the nearest atoms: 2 Nb by 0.13 to 0.32 Å outwards; 1 Cu by 0.12 Å outwards. The distances that shorten by 0.4 Å or more, to under 3.6 Å, are 1 Cu–Nb from 3.74 to 3.06 Å, 1 Cu–O from 3.61 to 2.70 Å, 1 Cu–O from 3.62 to 3.22 Å, 1 Cu–O from 3.78 to 3.26 Å, 1 Cu–O from 4.11 to 3.35 Å and 1 O–O from 3.84 to 3.41 Å. One further Cu atom moves by 0.9 Å.", "The crystal's gap in r²SCAN is 1.08 eV, and the vacancy leaves 7.0 electrons in it, about 0.6 eV above the valence band (from 0.3 to 0.9 eV in this cell). Further filled levels lie up to about 0.3 eV above the valence band. In so small a cell, the vacancy's energy can lie 0.5 eV from a lone one's.", "A learned potential (PET-OMat) gave DFT its first guesses, and found no other low minimum by pushing the atoms around this vacancy. From the undistorted crystal, DFT reached the same energy. Also relaxed: O2, 0.23 eV higher (its largest move is Nb's 0.21 Å and its highest filled level lies about 0.9 eV above the valence band); O3, 0.76 eV higher (its largest move is Nb's 0.53 Å, its shortest new contact is Nb–O at 1.91 Å and its highest filled level lies about 1.1 eV above the valence band); O1, 1.05 eV higher (its largest move is Cu's 0.92 Å, its shortest new contact is Cu–O at 2.71 Å and its highest filled level lies about 0.9 eV above the valence band).", "The remaining notes are on the crystal's structure and ground state.", "Without a U, the gap in r²SCAN of a compound with moments on an open d shell can be several times too narrow."]}, "run_times": {"this_property": ["The learned potential PET-OMat, relaxations of a supercell with a vacancy (103 atoms, 4 defect positions): 2.1 min on 16 vCPUs (AMD EPYC).", "r²SCAN relaxation in a fixed cell, 7 runs (8 k-points, spin-polarised): from 2.8 min (103 atoms, 6 steps) to 6.2 min (103 atoms, 11 steps) on 16 vCPUs (AMD EPYC), summing to 28 min.", "r²SCAN single point, 14 runs (spin-polarised): from 8 s (26 atoms, 32 k-points) to 3.5 min (103 atoms, 18 k-points) on 16 vCPUs, summing to 24 min.", "r²SCAN relaxation in a fixed cell (103 atoms, 8 k-points, spin-polarised, 19 steps): 77 min on 16 vCPUs (AMD EPYC).", "Together these used 35 vCPU-hours.", "Its runs, timed or not, include those on the perfect crystal, but not any shared ones behind its element's energy."]}}